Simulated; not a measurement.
{"subject": "A step of wet etching: the Ge–Ge bond of GeH–Ge at a corner of a ten-atom cage cut from germanium and capped with H, as on a (111) face, attacked in water by HO₂⁻, as an oxidant, with 3 further water molecules", "context": "The cluster is a free molecule that stands for one site of germanium, with no lattice to hold it. The etchant is met in the SC-1 clean. Clusters and etchants are crossed systematically, so this needn't be a workable etch, and one step's rate isn't a film's etch rate.", "cluster_smiles": "[GeH2]1[GeH]2[GeH2][GeH]3[GeH2][GeH]1[GeH2][GeH:1]([GeH2]2)[GeH2:2]3", "etchant_smiles": "[O-:3][OH:4]", "numbered_atoms": "1 is the centre, 2 leaves it, and 3 or an atom like it attacks, and parts from 4. Protons on N, O, S and halogens are free to move, so the names are of the starting forms.", "total_charge": -1, "method": {"search": "A learned potential (OrbMol-v2), with a correction for the solvent that we fitted to DFT, searched at random for the complexes, intermediates and saddles, with protons passing directly or by way of the other molecules. It kept only paths on which the named etchant breaks the named bond, though a water may bind the centre too, and which leave the cluster's other bonds whole. So an attack by another of the molecules, on another bond or on a capping group may be faster. Most of that search ran on a quicker network that we taught to copy the potential, which then refined the lowest. All structures are closed shells, so no path by way of radicals, or of the solid's own electrons and holes, was searched.", "structures_and_vibrations": "B3LYP-D4 in PySCF, in a C-PCM continuum of water with SMD's radii (but at least 2 Å for metals), then converged the lowest candidates, followed each saddle downhill to both its ends by relaxations in short steps, and gave the vibrations, by differences of its forces. Its basis is def2-SVP on H to F, and def2-TZVP on heavier atoms without the main groups' f functions, with diffuse functions on N, chalcogens and halogens. Every structure, vibration and energy here is from DFT or beyond. ", "energies": "Final energies are single points by PySCF, in the def2-TZVPD basis with density fitting, in SMD's continuum of water at 25 °C, with SMD18's radii for Br and I and at least 2 Å for each metal. Elements past Kr have def2's scalar-relativistic core potentials, and there is no other relativity, no spin–orbit coupling and no counterpoise correction. The second continuum is C-PCM, with 1.2 times the van der Waals radii (1.32 Å for H, and at least 2.4 Å for metals) and no surface tensions. The values in a vacuum are on the same structures. There most ions with two or more negative charges don't bind their last electrons, which only the basis holds in.", "charges_and_bond_orders": "Charges, Wiberg's bond orders (both in intrinsic atomic orbitals) and frontier levels are ωB97M-V's in SMD. Atoms are numbered by their lines in that point's own structure, and angles are in degrees.", "free_energies": "A free energy adds to each method's energy the zero-point and thermal terms of a rigid rotor and harmonic oscillator, with Grimme's free-rotor entropy for soft modes, at 1 mol/L. Each state is the lowest arrangement that was found for it, with no symmetry number or entropy of conformers, so values are for one bond. Changes of conformer and of hydrogen bonds, the moves of protons away from an intermediate's centre or within the reactants' and products' complexes, and a metal's uptake of water are all taken to be fast.", "barriers_and_rates": "The barrier is the largest rise in free energy along the path, from the separate reactants, their complex, or any intermediate that is reached before that rise's top. B3LYP-D4, with estimated thermal terms, judges which minima off the path are so reached. But where such a minimum seemed deep enough to raise the barrier, and its way in lay within about 30 kJ/mol of that top, ωB97M-V at 25 °C settles it for all methods. Every method's barrier is along the path that is lowest by ωB97M-V, which needn't be its own lowest. Rates are Eyring's, with no tunnelling or recrossing. The continuum is that of pure water at 25 °C at every temperature, which is a rough stand-in for a hot or concentrated bath, and its own entropy is counted in the energy. Bringing molecules together costs a gas's entropy here, so a barrier from the separate reactants probably grows too fast with temperature, by roughly 15 kJ/mol in 100 K, and these rates give no reliable activation energy."}, "known_errors": "These calculations missed their check against measurements, in every method. On 31 measured rates of molecules in water, ωB97M-V's barriers are 13 kJ/mol (17%) off on average, which is over a hundredfold in rate. It orders 49 of 53 clearly different pairs of molecules' rates rightly, but its differences are about as far off as the measured ones are large. Against 19 etch rates of Si, Ge and their compounds, each taken as one site's barrier, it's 27 kJ/mol (30%) off, and orders only 16 of 21 clear pairs rightly, so it doesn't predict selectivities. Its 22 activation energies are 30 kJ/mol (51%) too low on average. No molecule tested an oxidation, fluoride's attack on Si, or any bond of Si or Ge but Si–O, and nothing tested HfO₂, ZrO₂, a low-k film or any III–V compound but AlN. For bonds of Ge, ωB97M-V rightly makes SiGe slower than Si in TMAH, but with a barrier 40 kJ/mol (46%) too high. That of Ge in H₂O₂ is 57 (83%) too high, which wrongly makes it slower than Si there, though it really etches far faster. In our oxidations by peroxides, ωB97M-V is on average 14 kJ/mol (about 12% of the barrier) above CCSD(T) at 100 highest saddles whose O–O is over 1.7 Å, by up to 49, but on average level with it at 292 shorter ones. So a barrier with a long O–O is probably too high, and its choice between two mechanisms with unlike O–O lengths is unreliable. The products' complex is the lowest oxidised form that was found, which may lie further steps beyond the last saddle. In our own tests, three new searches in place of the one, with an earlier and less thorough way of following them up, moved 102 barriers by 4 kJ/mol (6%) on average, 13 of them by over 10, and by at most 26. Converging and vibrating the structures again in a triple-zeta basis on every atom moved 21 smaller cases' barriers by 1.2 kJ/mol (1.4%) on average, and by at most 4. The forces leave out the grid's response. Adding it, on a finer grid, moved 34 structures' free energies by 0.3 kJ/mol on average (0.4% of a typical barrier), and by at most 3.", "separate_reactants": {"about": "The zero of every level is the cluster alone at 1 mol/L, and the etchant together with its waters at 1 mol/L, each in the continuum. The etchant's waters are arranged as in a further search, for forms with fewer hydrogen bonds, whose softer vibrations lower the free energy. ", "cluster": {"centre": "Ge8", "centre's_charge": 0.04, "centre's_neighbours": [{"atoms": "Ge8–Ge10", "group": "GeH₂(Ge), which leaves", "length_ang": 2.441, "bond_order": 0.98, "charge": 0.17}, {"atoms": "Ge8–Ge7", "group": "GeH₂(Ge)", "length_ang": 2.441, "bond_order": 0.98, "charge": 0.17, "angle_from_the_leaving_atom": 109}, {"atoms": "Ge8–Ge9", "group": "GeH₂(Ge)", "length_ang": 2.441, "bond_order": 0.98, "charge": 0.17, "angle_from_the_leaving_atom": 109}, {"atoms": "Ge8–H22", "group": "H", "length_ang": 1.553, "bond_order": 0.96, "charge": -0.06, "angle_from_the_leaving_atom": 110}], "highest_filled_eV": -8.899, "lowest_empty_eV": 0.932}, "etchant_with_its_waters": {"molecules": "HO₂⁻ + 3 H₂O", "highest_filled_eV": -8.871, "imaginary_modes_counted_as_real_per_cm": ["54i"]}}, "mechanism": "oxidation in several steps", "lowest_path_found": [{"point": "the reactants' complex", "molecules": "Ge₁₀H₁₆ + HO₂⁻ + 3 H₂O", "free_energy_at_25_C_kJ_per_mol": {"ωB97M-V": 29.9, "PBE0-D3(BJ)": 30.3, "r²SCAN-D4": 30.5, "LC-ωPBE-D3(BJ)": 30.2, "ωB97M-V in C-PCM": 48.4}, "energy_without_thermal_terms_by_ωB97M-V_kJ_per_mol": -33.0, "centre": "Ge8", "centre's_charge": 0.04, "centre's_neighbours": [{"atoms": "Ge8–Ge10", "group": "GeH₂(Ge), which leaves", "length_ang": 2.443, "bond_order": 0.98, "charge": 0.17}, {"atoms": "Ge8–Ge7", "group": "GeH₂(Ge)", "length_ang": 2.439, "bond_order": 0.98, "charge": 0.17, "angle_from_the_leaving_atom": 108}, {"atoms": "Ge8–Ge9", "group": "GeH₂(Ge)", "length_ang": 2.44, "bond_order": 0.98, "charge": 0.17, "angle_from_the_leaving_atom": 108}, {"atoms": "Ge8–H27", "group": "H", "length_ang": 1.553, "bond_order": 0.96, "charge": -0.06, "angle_from_the_leaving_atom": 110}]}, {"point": "held point 1", "what": "No clearly lower saddle was found for this part, in which Ge10–O12 forms. So B3LYP-D4 held that bond at a series of lengths, and relaxed each structure from its neighbour, starting from an arrangement that the learned potential had searched for. All of that scan lies under a minimum with the bond whole, in another arrangement, so this is that minimum, with the bond held. Any barrier between the two arrangements isn't counted.", "scan's_lengths_ang": [2.06, 2.07, 2.22, 2.38, 2.54, 2.7], "scan's_B3LYP-D4_energies_above_a_minimum_with_the_bond_whole_kJ_per_mol": [-40.1, -41.5, -48.9, -54.1, -58.8, -63.2], "free_energy_at_25_C_kJ_per_mol": {"ωB97M-V": 115.7, "PBE0-D3(BJ)": 113.0, "r²SCAN-D4": 97.7, "LC-ωPBE-D3(BJ)": 138.8, "ωB97M-V in C-PCM": 106.1}, "energy_without_thermal_terms_by_ωB97M-V_kJ_per_mol": 45.6, "note": "By ωB97M-V, with the thermal terms, it lies under a neighbouring minimum, and so is no barrier from that side.", "centre": "Ge8", "centre's_charge": -0.05, "centre's_neighbours": [{"atoms": "Ge8–Ge10", "group": "GeH₂(Ge)(O), which leaves", "length_ang": 2.585, "bond_order": 0.72, "charge": 0.43}, {"atoms": "Ge8–Ge7", "group": "GeH₂(Ge)", "length_ang": 2.449, "bond_order": 0.98, "charge": 0.14, "angle_from_the_leaving_atom": 117}, {"atoms": "Ge8–Ge9", "group": "GeH₂(Ge)", "length_ang": 2.459, "bond_order": 0.96, "charge": 0.12, "angle_from_the_leaving_atom": 110}, {"atoms": "Ge8–H27", "group": "H", "length_ang": 1.568, "bond_order": 0.95, "charge": -0.09, "angle_from_the_leaving_atom": 116}], "other_changing_bonds": [{"atoms": "Ge10–O12", "length_ang": 2.029, "bond_order": 0.44}]}, {"point": "intermediate 1", "what": "an intermediate with the bond whole", "molecules": "Ge₁₀H₁₇O₂⁻ + 3 H₂O", "free_energy_at_25_C_kJ_per_mol": {"ωB97M-V": 116.6, "PBE0-D3(BJ)": 113.9, "r²SCAN-D4": 98.6, "LC-ωPBE-D3(BJ)": 139.7, "ωB97M-V in C-PCM": 107.0}, "energy_without_thermal_terms_by_ωB97M-V_kJ_per_mol": 45.6, "centre": "Ge8", "centre's_charge": -0.05, "centre's_neighbours": [{"atoms": "Ge8–Ge10", "group": "GeH₂(Ge)(O), which leaves", "length_ang": 2.585, "bond_order": 0.72, "charge": 0.43}, {"atoms": "Ge8–Ge7", "group": "GeH₂(Ge)", "length_ang": 2.449, "bond_order": 0.98, "charge": 0.14, "angle_from_the_leaving_atom": 117}, {"atoms": "Ge8–Ge9", "group": "GeH₂(Ge)", "length_ang": 2.459, "bond_order": 0.96, "charge": 0.12, "angle_from_the_leaving_atom": 110}, {"atoms": "Ge8–H27", "group": "H", "length_ang": 1.568, "bond_order": 0.95, "charge": -0.09, "angle_from_the_leaving_atom": 116}]}, {"point": "saddle 1", "what": "Between the two ends of its descents, Ge8–O12 forms, Ge8–Ge10 breaks, O11–O12 breaks and H36 moves from O14 to O11.", "unstable_mode_per_cm": "350i", "that_mode_mostly_changes": ["O11–O12", "Ge8–O12"], "free_energy_at_25_C_kJ_per_mol": {"ωB97M-V": 131.1, "PBE0-D3(BJ)": 121.6, "r²SCAN-D4": 92.7, "LC-ωPBE-D3(BJ)": 163.7, "ωB97M-V in C-PCM": 120.8}, "energy_without_thermal_terms_by_ωB97M-V_kJ_per_mol": 59.8, "centre": "Ge8", "centre's_charge": -0.06, "centre's_neighbours": [{"atoms": "Ge8–Ge10", "group": "GeH₂(Ge)(O), which leaves", "length_ang": 2.703, "bond_order": 0.54, "charge": 0.49}, {"atoms": "Ge8–Ge7", "group": "GeH₂(Ge)", "length_ang": 2.453, "bond_order": 0.98, "charge": 0.13, "angle_from_the_leaving_atom": 120}, {"atoms": "Ge8–Ge9", "group": "GeH₂(Ge)", "length_ang": 2.471, "bond_order": 0.94, "charge": 0.11, "angle_from_the_leaving_atom": 107}, {"atoms": "Ge8–O12", "group": "O(Ge)(O)", "length_ang": 2.54, "bond_order": 0.2, "charge": -0.56, "hydrogen_bonds_accepted": 0, "angle_from_the_leaving_atom": 43}, {"atoms": "Ge8–H27", "group": "H", "length_ang": 1.571, "bond_order": 0.95, "charge": -0.1, "angle_from_the_leaving_atom": 119}], "other_changing_bonds": [{"atoms": "O11–O12", "length_ang": 1.611, "bond_order": 0.84}]}, {"point": "the products' complex", "molecules": "Ge₁₀H₁₆O + OH⁻ + 3 H₂O", "free_energy_at_25_C_kJ_per_mol": {"ωB97M-V": -280.9, "PBE0-D3(BJ)": -266.0, "r²SCAN-D4": -276.8, "LC-ωPBE-D3(BJ)": -276.0, "ωB97M-V in C-PCM": -264.7}, "energy_without_thermal_terms_by_ωB97M-V_kJ_per_mol": -351.7, "centre": "Ge8", "centre's_charge": 0.57, "centre's_neighbours": [{"atoms": "Ge8–Ge10", "group": "GeH₂(Ge)(O), which leaves", "length_ang": 3.315, "bond_order": 0, "charge": 0.68}, {"atoms": "Ge8–Ge7", "group": "GeH₂(Ge)", "length_ang": 2.452, "bond_order": 0.95, "charge": 0.14}, {"atoms": "Ge8–Ge9", "group": "GeH₂(Ge)", "length_ang": 2.44, "bond_order": 0.96, "charge": 0.14}, {"atoms": "Ge8–O11", "group": "O(Ge)", "length_ang": 1.836, "bond_order": 0.72, "charge": -0.89, "hydrogen_bonds_accepted": 2}, {"atoms": "Ge8–H27", "group": "H", "length_ang": 1.551, "bond_order": 0.93, "charge": -0.09}]}], "barrier": {"at_25_C_kJ_per_mol": {"ωB97M-V": 131.1, "PBE0-D3(BJ)": 121.6, "r²SCAN-D4": 98.6, "LC-ωPBE-D3(BJ)": 163.7, "ωB97M-V in C-PCM": 120.8}, "range_over_the_methods_kJ_per_mol": 65.1, "that_range_as_percent_of_ωB97M-V's_barrier": 50, "by_ωB97M-V_it_runs": "from the separate reactants to saddle 1", "its_parts_by_ωB97M-V_kJ_per_mol": {"energy_in_a_vacuum": -46.5, "the_continuum": 106.3, "zero_point_energy": 7.7, "thermal_enthalpy": -2.4, "minus_T_times_entropy": 66.0}, "the_same_rise_by_the_structures'_B3LYP-D4_kJ_per_mol": 134.7}, "rates": [{"celsius": 25, "barrier_by_ωB97M-V_kJ_per_mol": 131.1, "log10_of_the_rate_per_second_with_1_mol_per_L_of_etchant": {"ωB97M-V": -10.2, "PBE0-D3(BJ)": -8.5, "r²SCAN-D4": -4.5, "LC-ωPBE-D3(BJ)": -15.9, "ωB97M-V in C-PCM": -8.4}, "log10_of_the_dilute_rate_constant_from_the_separate_reactants_by_ωB97M-V_L_per_mol_s": -10.2}, {"celsius": 80, "barrier_by_ωB97M-V_kJ_per_mol": 142.9, "log10_of_the_rate_per_second_with_1_mol_per_L_of_etchant": {"ωB97M-V": -8.3, "PBE0-D3(BJ)": -6.9, "r²SCAN-D4": -3.3, "LC-ωPBE-D3(BJ)": -13.1, "ωB97M-V in C-PCM": -6.7}}], "another_path": {"mechanism": "oxidation in one step", "points": ["the reactants' complex", {"point": "saddle 2", "what": "Between the two ends of its descents, Ge8–O11 forms, Ge10–O11 forms, Ge8–Ge10 breaks and O11–O12 breaks.", "unstable_mode_per_cm": "542i", "that_mode_mostly_changes": ["O11–O12", "Ge10–O11"], "free_energy_at_25_C_kJ_per_mol": {"ωB97M-V": 137.1, "PBE0-D3(BJ)": 125.0, "r²SCAN-D4": 86.5, "LC-ωPBE-D3(BJ)": 171.9, "ωB97M-V in C-PCM": 131.6}, "energy_without_thermal_terms_by_ωB97M-V_kJ_per_mol": 74.5, "centre": "Ge8", "centre's_charge": 0.33, "centre's_neighbours": [{"atoms": "Ge8–Ge10", "group": "GeH₂(Ge)(O), which leaves", "length_ang": 2.614, "bond_order": 0.66, "charge": 0.15}, {"atoms": "Ge8–Ge7", "group": "GeH₂(Ge)", "length_ang": 2.527, "bond_order": 0.83, "charge": 0.06, "angle_from_the_leaving_atom": 93}, {"atoms": "Ge8–Ge9", "group": "GeH₂(Ge)", "length_ang": 2.445, "bond_order": 0.96, "charge": 0.14, "angle_from_the_leaving_atom": 118}, {"atoms": "Ge8–O11", "group": "O(Ge)(O)", "length_ang": 2.018, "bond_order": 0.41, "charge": -0.54, "hydrogen_bonds_accepted": 2, "angle_from_the_leaving_atom": 64}, {"atoms": "Ge8–H27", "group": "H", "length_ang": 1.563, "bond_order": 0.92, "charge": -0.1, "angle_from_the_leaving_atom": 126}], "other_changing_bonds": [{"atoms": "Ge10–O11", "length_ang": 2.491, "bond_order": 0.23}, {"atoms": "O11–O12", "length_ang": 1.729, "bond_order": 0.71}], "other_imaginary_modes_counted_as_real_per_cm": ["19i"]}, "the products' complex"], "barrier_at_25_C_kJ_per_mol": {"ωB97M-V": 137.1, "PBE0-D3(BJ)": 125.0, "r²SCAN-D4": 86.5, "LC-ωPBE-D3(BJ)": 171.9, "ωB97M-V in C-PCM": 131.6}}, "net_reaction": {"about": "That bond's reaction with the neutral reagent, between separate molecules in the continuum with no explicit water, each at 1 mol/L but for water, which is pure. The path's own products may differ from these, as by taking up water. Against eight measured equilibria, ωB97M-V's net reactions are 28 kJ/mol (109%) too favourable for the four in which HF replaces a borate's OH, and 6 (47%) off on average for the rest.", "smiles": "OO + [GeH2]1[GeH]2[GeH2][GeH]3[GeH2][GeH]1[GeH2][GeH]([GeH2]2)[GeH2]3 >> O + [O]1[GeH2][GeH]2[GeH2][GeH]3[GeH2][GeH]1[GeH2][GeH]([GeH2]2)[GeH2]3", "free_energy_at_25_C_kJ_per_mol": {"ωB97M-V": -325.7, "PBE0-D3(BJ)": -309.8, "r²SCAN-D4": -321.6, "LC-ωPBE-D3(BJ)": -322.2, "ωB97M-V in C-PCM": -318.6}, "energy_without_thermal_terms_by_ωB97M-V_kJ_per_mol": -338.8}, "other_saddles_or_held_points": {"about": "These are the structures' own B3LYP-D4 energies, with no thermal terms, above the reactants' complex. None is on the paths above.", "list": [{"between": ["the reactants' complex", "an adduct"], "is_a_saddle": true, "energy_kJ_per_mol": 66.4, "changing_bonds_ang": ["Ge–O 2.50"]}, {"between": ["the reactants' complex", "an intermediate with the bond broken and nothing in its place"], "is_a_saddle": false, "energy_kJ_per_mol": 70.8, "changing_bonds_ang": ["Ge–Ge 4.40"]}, {"between": ["the products' complex", "an intermediate with the bond broken and nothing in its place"], "is_a_saddle": true, "energy_kJ_per_mol": 101.3, "changing_bonds_ang": ["Ge–O 2.77", "O–O 1.61"]}]}, "starts_in_the_search": 23384, "series": ["MH–M′ in a ten-atom cage, as on a (111) face, in which what changes is the elements", "GeH–Ge at a corner of a ten-atom cage cut from germanium and capped with H, as on a (111) face with each etchant"], "structures_ang": {"the separate cluster": ["Ge -1.566 -1.722 1.579", "Ge -0.397 -2.368 -0.465", "Ge -1.221 -1.020 -2.326", "Ge -0.829 1.345 -1.867", "Ge -1.996 1.979 0.180", "Ge -1.174 0.641 2.050", "Ge 1.222 1.018 2.327", "Ge 2.399 0.383 0.285", "Ge 1.996 -1.979 -0.183", "Ge 1.566 1.723 -1.577", "H -3.085 -1.989 1.428", "H -1.077 -2.589 2.766", "H -0.651 -3.872 -0.757", "H -2.734 -1.277 -2.541", "H -0.509 -1.432 -3.639", "H -1.352 2.201 -3.052", "H -3.522 1.771 0.009", "H -1.782 3.486 0.470", "H -1.921 1.045 3.350", "H 1.754 0.193 3.526", "H 1.493 2.508 2.656", "H 3.922 0.628 0.463", "H 2.546 -2.853 0.972", "H 2.758 -2.403 -1.464", "H 1.837 3.226 -1.313", "H 2.324 1.357 -2.878"], "the reactants' complex": ["Ge -0.362 -1.786 -1.472", "Ge 1.839 -1.491 -0.463", "Ge 2.057 -3.061 1.396", "Ge 0.325 -2.612 3.058", "Ge -1.872 -2.873 2.025", "Ge -2.102 -1.302 0.168", "Ge -1.875 0.958 1.059", "Ge 0.342 1.249 2.035", "Ge 2.109 0.766 0.422", "Ge 0.566 -0.328 3.887", "O -0.502 3.250 -4.152", "O -0.366 2.329 -3.020", "O 1.822 1.003 -3.630", "O -2.781 1.264 -2.906", "O 0.036 3.979 -0.997", "H -0.508 -3.256 -1.944", "H -0.520 -0.899 -2.728", "H 2.943 -1.772 -1.519", "H 3.459 -2.934 2.043", "H 1.934 -4.519 0.885", "H 0.466 -3.611 4.239", "H -2.984 -2.626 3.076", "H -2.051 -4.328 1.523", "H -3.501 -1.468 -0.486", "H -2.942 1.177 2.162", "H -2.148 2.017 -0.034", "H 0.497 2.702 2.562", "H 2.124 1.811 -0.718", "H 3.482 0.874 1.134", "H -0.507 -0.041 4.968", "H 1.945 -0.156 4.574", "H 0.199 3.903 -3.988", "H 0.979 1.495 -3.374", "H 2.232 0.774 -2.783", "H -2.918 1.043 -1.974", "H -1.856 1.661 -2.934", "H -0.121 3.322 -1.744", "H 0.560 3.485 -0.350"], "held point 1": ["Ge -2.892 -2.639 1.209", "Ge -0.700 -3.701 1.387", "Ge 0.317 -3.787 -0.828", "Ge 0.676 -1.512 -1.656", "Ge -1.562 -0.542 -1.848", "Ge -2.625 -0.369 0.343", "Ge -1.218 0.864 1.913", "Ge 1.044 -0.075 1.925", "Ge 0.756 -2.352 2.807", "Ge 2.289 -0.142 -0.340", "O 2.714 2.829 -0.680", "O 2.165 1.797 0.246", "O 1.015 4.812 0.147", "O 1.001 2.404 -2.786", "O -0.973 3.494 -1.215", "H -3.816 -3.470 0.281", "H -3.585 -2.608 2.597", "H -0.858 -5.137 1.961", "H -0.584 -4.592 -1.803", "H 1.662 -4.557 -0.753", "H 1.217 -1.637 -3.117", "H -2.443 -1.455 -2.745", "H -1.542 0.836 -2.553", "H -4.024 0.295 0.204", "H -1.198 2.368 1.522", "H -1.908 0.817 3.306", "H 1.778 0.660 3.099", "H 2.123 -3.084 2.927", "H 0.178 -2.334 4.250", "H 3.068 0.452 -1.590", "H 3.406 -1.137 0.168", "H 2.193 3.617 -0.379", "H 1.142 5.684 -0.257", "H 0.232 4.423 -0.317", "H 0.873 1.449 -2.893", "H 1.709 2.492 -2.100", "H -0.343 3.030 -1.821", "H -1.288 2.806 -0.608"], "intermediate 1": ["Ge -2.892 -2.639 1.209", "Ge -0.700 -3.701 1.387", "Ge 0.317 -3.787 -0.828", "Ge 0.676 -1.512 -1.656", "Ge -1.562 -0.542 -1.848", "Ge -2.625 -0.369 0.343", "Ge -1.218 0.864 1.913", "Ge 1.044 -0.075 1.925", "Ge 0.756 -2.352 2.807", "Ge 2.289 -0.142 -0.340", "O 2.714 2.829 -0.680", "O 2.165 1.797 0.246", "O 1.015 4.812 0.147", "O 1.001 2.404 -2.786", "O -0.973 3.494 -1.215", "H -3.816 -3.470 0.281", "H -3.585 -2.608 2.597", "H -0.858 -5.137 1.961", "H -0.584 -4.592 -1.803", "H 1.662 -4.557 -0.753", "H 1.217 -1.637 -3.117", "H -2.443 -1.455 -2.745", "H -1.542 0.836 -2.553", "H -4.024 0.295 0.204", "H -1.198 2.368 1.522", "H -1.908 0.817 3.306", "H 1.778 0.660 3.099", "H 2.123 -3.084 2.927", "H 0.178 -2.334 4.250", "H 3.068 0.452 -1.590", "H 3.406 -1.137 0.168", "H 2.193 3.617 -0.379", "H 1.142 5.684 -0.257", "H 0.232 4.423 -0.317", "H 0.873 1.449 -2.893", "H 1.709 2.492 -2.100", "H -0.343 3.030 -1.821", "H -1.288 2.806 -0.608"], "saddle 1": ["Ge -2.875 -2.583 1.198", "Ge -0.680 -3.631 1.415", "Ge 0.330 -3.780 -0.799", "Ge 0.670 -1.537 -1.710", "Ge -1.543 -0.509 -1.860", "Ge -2.605 -0.314 0.328", "Ge -1.214 0.926 1.906", "Ge 1.067 0.024 1.870", "Ge 0.779 -2.247 2.801", "Ge 2.369 -0.226 -0.485", "O 2.697 2.786 -0.736", "O 2.117 1.582 0.161", "O 0.922 4.624 0.374", "O 1.000 2.426 -2.810", "O -0.995 3.483 -1.237", "H -3.782 -3.424 0.262", "H -3.587 -2.547 2.576", "H -0.839 -5.057 2.014", "H -0.571 -4.606 -1.755", "H 1.682 -4.538 -0.718", "H 1.182 -1.700 -3.176", "H -2.429 -1.421 -2.753", "H -1.491 0.858 -2.583", "H -4.005 0.341 0.159", "H -1.241 2.434 1.534", "H -1.910 0.842 3.296", "H 1.783 0.756 3.062", "H 2.143 -2.986 2.920", "H 0.208 -2.228 4.249", "H 3.222 0.325 -1.700", "H 3.414 -1.196 0.170", "H 2.169 3.508 -0.315", "H 1.033 5.546 0.101", "H 0.170 4.282 -0.172", "H 0.851 1.473 -2.905", "H 1.696 2.513 -2.103", "H -0.350 3.047 -1.850", "H -1.385 2.755 -0.729"], "the products' complex": ["Ge -3.551 0.496 -1.958", "Ge -1.982 1.976 -0.816", "Ge 0.073 2.219 -2.110", "Ge 1.020 0.103 -2.876", "Ge -0.664 -1.292 -3.949", "Ge -2.490 -1.661 -2.381", "Ge -1.668 -2.658 -0.309", "Ge -0.439 -1.117 1.150", "Ge -1.591 1.020 1.391", "Ge 2.030 -1.174 -1.061", "O 1.250 -0.746 0.535", "O 2.177 1.798 1.332", "O 3.075 -1.329 2.633", "O 0.513 0.934 4.886", "O 2.861 1.043 3.785", "H -4.822 0.320 -1.091", "H -4.005 1.114 -3.304", "H -2.616 3.384 -0.656", "H 1.130 3.012 -1.307", "H -0.246 3.061 -3.372", "H 2.163 0.412 -3.880", "H -0.027 -2.633 -4.388", "H -1.203 -0.602 -5.226", "H -3.523 -2.640 -3.002", "H -2.876 -3.128 0.540", "H -0.816 -3.914 -0.609", "H -0.155 -1.790 2.518", "H -0.810 1.982 2.315", "H -2.956 0.740 2.067", "H 3.514 -0.834 -0.805", "H 1.861 -2.702 -1.227", "H 2.477 1.573 2.265", "H 3.061 -0.443 3.111", "H 2.452 -1.193 1.888", "H 1.449 1.004 4.487", "H -0.074 1.239 4.179", "H 3.595 1.476 4.244", "H 1.815 0.949 1.000"], "saddle 2": ["Ge 3.860 0.971 1.410", "Ge 2.975 0.131 -0.706", "Ge 1.612 1.878 -1.724", "Ge -0.217 2.536 -0.247", "Ge 0.791 3.436 1.786", "Ge 2.005 1.616 2.859", "Ge 0.469 -0.270 3.105", "Ge -0.384 -1.373 0.998", "Ge 1.648 -1.870 -0.268", "Ge -1.782 0.722 0.298", "O -1.663 -1.619 -0.544", "O -1.862 -3.135 -1.351", "O -4.200 -2.022 0.416", "O -3.544 -2.183 -3.263", "O -1.087 -0.563 -3.033", "H 4.721 -0.125 2.089", "H 4.802 2.176 1.156", "H 4.151 -0.220 -1.659", "H 2.491 3.122 -2.013", "H 1.077 1.414 -3.105", "H -1.030 3.653 -0.963", "H -0.305 3.995 2.728", "H 1.734 4.618 1.444", "H 2.558 2.081 4.236", "H 1.200 -1.372 3.933", "H -0.699 0.197 4.024", "H -0.948 -2.651 1.696", "H 2.532 -2.872 0.522", "H 1.285 -2.573 -1.604", "H -2.449 1.079 1.660", "H -2.936 0.824 -0.734", "H -0.961 -3.193 -1.711", "H -3.286 -1.862 0.069", "H -4.771 -1.918 -0.359", "H -3.031 -1.400 -3.525", "H -2.958 -2.592 -2.574", "H -1.238 -0.881 -2.110", "H -0.561 0.244 -2.940"]}, "run_times": ["search by a learned potential (OrbMol-v2) plus a model of solvation, 3 runs (38 atoms): 874 to 1,219 s each on 32 vCPUs (AMD EPYC, Intel Xeon).", "convergence of saddles, with the descents to their ends, by B3LYP-D4 in C-PCM water, in PySCF, 19 runs (38 atoms): 625 to 15,705 s each on 32 vCPUs (AMD EPYC, Intel Xeon).", "relaxation of the lowest candidates by B3LYP-D4 in C-PCM water, in PySCF, 7 runs (38 atoms): 275 to 17,854 s each on 32 vCPUs (AMD EPYC, Intel Xeon).", "vibrations by B3LYP-D4 in C-PCM water, in PySCF, 19 runs (26 to 38 atoms): 1,278 to 5,093 s each on 32 vCPUs (AMD EPYC, Intel Xeon).", "def2-TZVPD single points in PySCF, in four functionals in SMD water, and in ωB97M-V also in C-PCM and a vacuum, 9 runs (38 atoms): 1,225 to 2,268 s each on 32 vCPUs (AMD EPYC, Intel Xeon).", "search by a learned potential (OrbMol-v2) plus a model of solvation, 6 runs (12 to 38 atoms): 34 to 1,306 s each on 16 vCPUs (AMD EPYC, Intel Xeon).", "relaxed scan of a bond by B3LYP-D4 in C-PCM water, in PySCF, 2 runs (38 atoms): 2,239 to 6,484 s each on 32 vCPUs (AMD EPYC, Intel Xeon).", "relaxation of the lowest candidates by B3LYP-D4 in C-PCM water, in PySCF, 2 runs (26 to 27 atoms): 186 to 208 s each on 16 vCPUs (AMD EPYC).", "relaxation of the lowest candidates by B3LYP-D4 in C-PCM water, in PySCF, 4 runs (3 to 12 atoms): 17 to 139 s each on 4 vCPUs (AMD EPYC).", "vibrations by B3LYP-D4 in C-PCM water, in PySCF, 4 runs (3 to 12 atoms): 7 to 170 s each on 4 vCPUs (AMD EPYC).", "search by a learned potential (OrbMol-v2) plus a model of solvation, with no result as it stopped with an error: 42 s on 16 vCPUs (Intel Xeon).", "def2-TZVPD single points in PySCF, in four functionals in SMD water, and in ωB97M-V also in C-PCM and a vacuum, 4 runs (3 to 12 atoms): 18 to 158 s each on 4 vCPUs (AMD EPYC, Intel Xeon).", "search by a learned potential (OrbMol-v2) plus a model of solvation, 2 runs (3 to 4 atoms): 10 to 60 s each on 4 vCPUs (AMD EPYC).", "def2-TZVPD single points in PySCF, in four functionals in SMD water, and in ωB97M-V also in C-PCM and a vacuum (26 atoms): 1,118 s on 8 vCPUs (AMD EPYC).", "def2-TZVPD single points in PySCF, in four functionals in SMD water, and in ωB97M-V also in C-PCM and a vacuum (27 atoms): 882 s on 16 vCPUs (AMD EPYC)."]}